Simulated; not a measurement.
{"formula": "CeCu2Si2", "space_group": "I4/mmm", "property": "relaxed structure and ground state", "method": {"name": "vdW-DF-cx", "program": "VASP 6.6.1", "in_general": "The crystal is relaxed with density functional theory in VASP, a plane-wave PAW code, using vdW-DF-cx, a nonlocal van der Waals functional, with spin. DFT starts from a learned potential's guess (PET-MAD or PET-OMat) where that lies near the starting structure, and from the starting structure too where the guess goes far. A few collinear magnetic orders are tried wherever a moment survives, and the relaxation keeps the starting symmetry unless such an order lowers it. All this is at 0 K, for perfectly ordered crystals, without zero-point energy, spin–orbit coupling or a Hubbard U. VASP gives the energies, forces and stresses, and our own optimiser moves the atoms and the cell, with the stress corrected for the finite cutoff."}, "notes": ["Ce's 4f electrons are in the valence. Functionals often place such levels poorly, and we haven't tested vdW-DF-cx on them."], "structure": {"cell": {"a": 4.054, "c": 9.732}, "sites": [["Ce", "2a", 0, 0, 0], ["Cu", "4d", 0, 0.5, 0.25], ["Si", "4e", 0, 0, 0.3789]], "relaxed_in": "vdW-DF-cx", "starting_structure": "a measured one from the Crystallography Open Database", "before_relaxation": {"space_group": "I4/mmm", "cell": {"a": 4.092, "c": 9.91}, "sites": [["Ce", "2a", 0, 0, 0], ["Cu", "4d", 0, 0.5, 0.25], ["Si", "4e", 0, 0, 0.3794]]}}, "values": {"volume_Å3_per_atom": 15.99, "density_g_per_cm3": 6.72, "formation_energy_eV_per_atom": -0.582, "band_gap_eV": 0.0, "magnetic_order": "none"}, "measured": ["Measured at 198 K: a = 4.092 Å and c = 9.910 Å (Cao et al., Crystal Growth & Design, 2011; COD 4500157). The relaxed volume is 3.6% smaller. In the measured cell, the relaxed fractional coordinates put every atom within 0.01 Å of its measured place."], "notes_on_the_results": {"notes": ["Relaxed CeCu₂Si₂: space group I4/mmm, 5 atoms in the primitive cell, 15.99 Å³ per atom, 6.72 g/cm³", "Neighbours: Ce has 8 Si at 3.10 Å and 8 Cu at 3.17 Å [2 more Si at 3.69 Å]. Cu has 4 Si at 2.38 Å, 4 Cu at 2.87 Å and 4 Ce at 3.17 Å. Si has 1 Si at 2.36 Å, 4 Cu at 2.38 Å and 4 Ce at 3.10 Å [1 more Ce at 3.69 Å].", "Formation energy: −0.582 eV per atom, from fcc Ce (space group Fm-3m), fcc Cu (space group Fm-3m) and Si (space group Fd-3m).", "Magnetism: no moments.", "No state is clearly lower than this one, of those found from five collinear starts. On the structure relaxed from parallel spins, rougher runs with fewer k-points give the states these energies in meV per Ce, by the share of Ce–Ce pairs that are opposed: none at 4.05 Å and all at 5.65 Å (0.4 μB on Ce), −3.3; half at 4.05 Å and half at 5.65 Å (0.3 μB on Ce), −1.8; no moments, −1.1; all at 4.05 Å and half at 5.65 Å (0.3 μB on Ce), −1.0; parallel (0.2 μB on Ce), 0. With the full k-points, and relaxed only where that promised a gain, this state lies 0.5 meV per Ce below parallel spins. This order promised next to none, so its structure is the one to which the parallel start relaxed.", "Band gap (vdW-DF-cx): none, so it is a metal. The density of states at the Fermi level, averaged over about 0.1 eV, is 0.77 per eV per atom."]}, "run_times": {"this_calculation": ["VASP, vdW-DF-cx single point, 9 runs: from 33 s (5 atoms, 288 k-points, light settings) to 4.6 min (10 atoms, 144 k-points, spin-polarised, light settings) on 16 vCPUs, summing to 18 min.", "The learned potential PET-OMat, finite-difference Hessian to precondition DFT's relaxation (5 atoms): 13 s on 4 vCPUs (Intel Xeon).", "VASP, vdW-DF-cx relaxation (5 atoms, 243 k-points, spin-polarised, 4 steps): 3.0 min on 16 vCPUs (AMD EPYC).", "VASP, vdW-DF-cx single point with band energies (5 atoms, 576 k-points, bands at 153 k-points): 50 s on 16 vCPUs (AMD EPYC).", "Together these used 5.9 vCPU-hours."]}}